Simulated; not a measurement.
{"formula": "SrPtTeO6", "space_group": "P312", "property": "spin–orbit splittings at the band edges", "method": {"name": "r²SCAN with spin–orbit coupling", "program": "dft", "known_error": "In our tests on 11 semiconductors with no atom heavier than tellurium, r²SCAN's split-off energies were typically 5% under the measured ones (in Carrier and Wei, arXiv:cond-mat/0403409), while its gaps are usually too narrow, and its spin splittings have had only one test against measurement (Sakano et al., arXiv:1205.3005)."}, "notes": ["The bands, and so the gap, were made self-consistent with spin–orbit coupling, with no atom moved.", "Coordinates of k are in the reciprocal axes of the conventional cell.", "The remaining notes are on the crystal's structure and ground state.", "In our tests on compounds of Rh, Ir, Pd, Pt or Au with oxygen or a halogen, the gap in r²SCAN was typically 30 to 50% narrower than HSE06's, which may itself be too wide."], "structure": {"cell": {"a": 5.232, "c": 5.404}, "sites": [["Sr", "1a", 0, 0, 0], ["Pt", "1d", "1/3", "2/3", 0.5], ["Te", "1f", "2/3", "1/3", 0.5], ["O", "6l", 0.3734, 0.01, 0.6998]], "relaxed_in": "r²SCAN", "starting_structure": "a calculated one, made by putting other elements into a structure from the Materials Project or the Crystallography Open Database and relaxing it with the learned potential PET-OMat"}, "values": {"r²SCAN_gap_without_the_coupling_eV": 2.72, "r²SCAN_gap_with_the_coupling_eV": 2.6, "valence_top_at": "near k = (0.33, 0.33, 0.08)", "conduction_bottom_at": "near k = (0.67, −0.33, 0.17)", "valence_spin_splitting_meV": 150, "conduction_spin_splitting_meV": 93}, "ground_state": {"method": "r²SCAN", "program": "dft", "energy_above_hull_meV_per_atom": 0, "magnetic_order": "none"}, "notes_on_the_results": {"notes": ["Without the coupling, neither edge is a threefold level that lies clear of the other bands, so no split-off energy is given.", "Spins at the valence edge: the band's two branches lie 154 meV apart, with their spins along [0 0 1]. The edge is a valley away from the k-points at which time reversal makes them meet, so it has no linear coefficient. Of such points the band comes nearest to the edge at M, 46 meV lower, near which its branches part by 2αk, with α of 0.21 eV Å roughly along [0 1 0] and next to nothing across it.", "Spins at the conduction edge: the band's two branches lie 93 meV apart, with their spins along [0 0 1]. The edge is a valley away from the k-points at which time reversal makes them meet, so it has no linear coefficient. Of such points the band comes nearest to the edge at L, 186 meV higher, near which its branches part by 2αk, with α of 0.30 eV Å roughly along [0 3 −1] and next to nothing across it."]}, "run_times": {"this_property": ["r²SCAN+SOC single point with band energies (9 atoms, 81 k-points, with a search for the band edges over many further k-points): 21 s on 16 vCPUs (AMD EPYC)."]}}